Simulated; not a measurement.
{"formula": "Sr2GaAlSe5", "space_group": "Cmc2_1", "property": "point defect", "of": {"defect": "N on Se's site", "site": ["Se", "4a", 0, 0.3114, 0.2926]}, "method": {"name": "DD-RSH-CAM supercell at one k-point, with the atoms held where r²SCAN+rVV10 left them after a search in PBEsol, and corrected for its size", "program": "VASP 6.6.1, with our DFT code for the band gap and the permittivities, and pydefect 0.10.1 for the correction", "known_error": "Four deep acceptors' levels were 0.4 to 1.2 eV deeper than measured."}, "notes": ["Only the nearest neighbours are listed, so longer bonds may be left out.", "The remaining notes are on the crystal's structure and ground state.", "The gap in r²SCAN+rVV10 is typically 20 to 30% too narrow, by our tests."], "caution": "Some of these results are doubtful; see the notes after them.", "structure": {"cell": {"a": 3.889, "b": 18.713, "c": 12.404}, "sites": [["Sr", "4a", 0, 0.1156, 0], ["Sr", "4a", 0, 0.1231, 0.3794], ["Ga", "4a", 0, 0.4371, 0.2329], ["Al", "4a", 0, 0.2265, 0.6575], ["Se", "4a", 0, 0.0429, 0.6222], ["Se", "4a", 0, 0.2835, 0.0216], ["Se", "4a", 0, 0.3114, 0.2926], ["Se", "4a", 0, 0.3525, 0.687], ["Se", "4a", 0, 0.4956, 0.4007]], "relaxed_in": "r²SCAN+rVV10", "starting_structure": "a calculated one from the Alexandria database"}, "values": {"host_band_gap_eV": 2.65, "stable_charges": [3, 2, 1, 0, -1], "transition_levels": [{"charges": "+3/+2", "above_valence_band_eV": 0.06, "below_conduction_band_eV": 2.59}, {"charges": "+2/+1", "above_valence_band_eV": 0.38, "below_conduction_band_eV": 2.28}, {"charges": "+1/0", "above_valence_band_eV": 1.07, "below_conduction_band_eV": 1.58}, {"charges": "0/-1", "above_valence_band_eV": 1.37, "below_conduction_band_eV": 1.28}]}, "ground_state": {"method": "r²SCAN+rVV10", "program": "our DFT code", "energy_above_hull_meV_per_atom": 67, "magnetic_order": "none"}, "notes_on_the_results": {"notes": ["Charges from +3 to −1 were calculated, in a supercell of 54 atoms whose images lie 11.0 Å apart. There, at one mean-value k-point, away from Γ, VASP relaxed 18 defect structures with PBEsol, and then, with r²SCAN+rVV10, the best at each charge that the defect held. A relaxation stops, often at its first step in the second functional, once it is predicted to gain under 4 meV more in the first or 8 meV in the second, and that gain is counted. One that runs out of steps may have up to 50 meV left. The size correction (after Kumagai and Oba) uses a static permittivity of 12.5 to 16.3 by axis. Of three sites it is on the one that is lowest at a charge of −1, by 0.37 and 0.77 eV in PBEsol. Its other charges were started only there, and on another site its levels may differ. Of the five sites that Se has, only three were calculated.", "VASP then ran DD-RSH-CAM on five of the defect's structures and on the perfect cell, with the atoms held. Those are the states that were stable in r²SCAN or might become so, and the hybrid hasn't tested any other charge. The valence-band top is the perfect cell's highest level, moved by r²SCAN's step from its k-point to the true top, and the gap of 2.7 eV is DD-RSH-CAM's by our DFT code. DD-RSH-CAM's share of exact exchange falls from 100% at short range to 16% at long range, which is the inverse of the crystal's electronic permittivity, and is half way between at 0.4 Å.", "As the Fermi level rises through the gap, the defect's charge goes from +3 to +2, then +1, then 0, then −1. (+3/+2) lies 0.06 eV above the valence-band top and 2.59 eV below the conduction-band bottom. (+2/+1) lies 0.38 eV above the valence-band top and 2.28 eV below the conduction-band bottom. (+1/0) lies 1.07 eV above the valence-band top and 1.58 eV below the conduction-band bottom. (0/−1) lies 1.37 eV above the valence-band top and 1.28 eV below the conduction-band bottom.", "Counting from the valence-band top, the study from r²SCAN+rVV10's energies, in HSE06's gap of 2.3 eV, has (+2/+1) at 0.05 eV; (+1/0) at 0.66 eV; (0/−1) at 0.90 eV. That puts (+2/+1) 2.21 eV, (+1/0) 1.61 eV and (0/−1) 1.37 eV below HSE06's conduction-band bottom.", "At a charge of −1, it has 2 Al at 1.88 to 1.91 Å and 1 Ga at 1.92 Å, where Se had 1 Ga at 2.46 Å, 2 Al at 2.66 Å and 2 Sr at 3.50 Å (of which 2 Sr are now 3.78 to 4.05 Å away), and lies 0.6 Å off the site, and one Al atom has moved 0.7 Å towards the defect's site. At a charge of 0, with one unpaired electron and 89% of the atoms' spin on one N and one Se, it has 2 Al at 1.92 Å and 1 Ga at 1.96 Å, where Se had 1 Ga at 2.46 Å, 2 Al at 2.66 Å and 2 Sr at 3.50 Å (of which 2 Sr are now 4.10 to 4.40 Å away), and lies 0.9 Å off the site, and one Al atom has moved 0.7 Å towards the defect's site. At a charge of +1, it has 1 Al at 1.86 Å, 1 Se at 1.93 Å and 1 Ga at 1.94 Å, where Se had 1 Ga at 2.46 Å, 2 Al at 2.66 Å and 2 Sr at 3.50 Å (of which 2 Sr are now 4.59 to 5.05 Å away and 1 Al is now 3.00 Å away), and lies 1.5 Å off the site. At a charge of +2, with one unpaired electron and 65% of the atoms' spin on one N, it has 1 Se at 1.83 Å, 1 Al at 1.89 Å and 1 Ga at 2.00 Å, where Se had 1 Ga at 2.46 Å, 2 Al at 2.66 Å and 2 Sr at 3.50 Å (of which 2 Sr are now 4.76 to 5.34 Å away and 1 Al is now 3.34 Å away), and lies 1.9 Å off the site. At a charge of +3, it has 1 Se at 1.78 Å, 1 Al at 1.89 Å and 1 Ga at 2.00 Å, where Se had 1 Ga at 2.46 Å, 2 Al at 2.66 Å and 2 Sr at 3.50 Å (of which 2 Sr are now 4.77 to 5.34 Å away and 1 Al is now 3.49 Å away), and lies 1.9 Å off the site, and one Al atom has moved 1.0 Å away from the defect's site, and two Se have formed a bond of 2.55 Å.", "At a charge of +3, DD-RSH-CAM leaves a force of 0.8 eV/Å, net of any in the perfect cell, on an atom, so that state might gain up to some tenths of an eV by relaxing.", "That near the valence-band top, and at so high a charge, (+3/+2) may not lie in the gap at all, given the error of the correction for the cell's size."]}, "run_times": {"this_property": ["Our DFT code, r²SCAN DFPT permittivity and Born charges with their ground state (18 atoms, 40 k-points, further k-points of its own for the field's response): 92 s on 16 vCPUs (AMD EPYC).", "Our DFT code, RPA@r²SCAN dielectric matrix at one q-point with its ground state (18 atoms, 3 k-points, 1,883 empty bands, 150 eV screening cutoff): 3.1 min on 16 vCPUs (Intel Xeon).", "Our DFT code, DD-RSH-CAM single point (18 atoms, 20 k-points): 4.3 min on 16 vCPUs (Intel Xeon).", "Our DFT code, DD-RSH-CAM's screened stand-in single point with band energies (18 atoms, 20 k-points, bands at 1 k-point): 2.2 min on 16 vCPUs (Intel Xeon).", "Our DFT code, r²SCAN single point, 2 runs (18 atoms): 13 s (20 k-points) and 39 s (80 k-points) on 4 vCPUs (AMD EPYC).", "Our DFT code, r²SCAN single point with band energies (18 atoms, 20 k-points, bands at 48 k-points): 17 s on 16 vCPUs (AMD EPYC).", "Our DFT code, r²SCAN single point with band energies, 2 runs (18 atoms): 20 s (20 k-points, bands at 8 k-points) and 31 s (81 k-points, bands at 4 k-points) on 4 vCPUs (AMD EPYC).", "Our DFT code, HSE06 single point with band energies (18 atoms, 20 k-points, bands at 1 k-point): 3.3 min on 16 vCPUs (AMD EPYC).", "Our DFT code, r²SCAN DFPT Γ-point phonons, permittivity and Born charges with their ground state (18 atoms, 40 k-points, further k-points of its own for the field's response): 2.8 min on 16 vCPUs (AMD EPYC).", "pydefect, finite-size charge corrections, 23 runs: 2 to 3 s each on 4 vCPUs, summing to 56 s.", "Its runs, timed or not, include those on the perfect crystal, and the semilocal search for the defect's structures."]}}